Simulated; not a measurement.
{"material": "amorphous SiO₂/largely crystalline HfO₂ with an oxide layer of 75% Zr and 25% Gd", "family": "dipole layers between amorphous silica and largely crystalline hafnia", "design": {"dopant": "Gd", "codopant": "Zr", "share": 75}, "added_cations_1e14_per_cm2": {"Gd": 1.81, "Zr": 5.44}, "method": "Learned potentials made this structure. NEP89 quenched the two films, and PET-MAD relaxed them, and then, with every mass set to 25 u, melted the middle of the stack at 5000 K, held it at 3200 K for 4.5 ps, cooled it to 1400 K in 9 ps and then to 100 K, and relaxed it. r²SCAN in VASP at 420 eV (PAW, Γ point, dipole correction) then relaxed it for up to 12 steps, towards 0.12 eV/Å. Atoms tagged 0 stayed where the potentials put them, and those tagged 2 moved as one body. A threshold shift is the vacuum step of a blank, which is the same stack with a layer of HfO₂, less this stack's. The learned potential is poor for open 4f shells, so it melted Y in place of Gd, and only the DFT relaxation tells the two apart. There Gd is trivalent, with its 4f electrons held in the core, so their levels are left out of the gap. Our DFT code has no PAW file of Eu, Gd or Yb with 4f in the core, so VASP calculated these cells. The undoped ones are our DFT code's.", "check_against_measurements": "This method missed its check: for six elements, differences between mean shifts were 0.32 V off, where 0.25 was allowed and predicting no change gives 0.44. That supports a large change's direction, and not its size. The other quantities are unchecked. Measured with Gd alone, in other stacks: about −0.35 V from a cap of unknown dose, though +0.11 V without the gate's silicon overlayer (Caraveo-Frescas et al., Applied Physics Letters, 2012). No measured shift was compared for Zr.", "limits": "There is no silicon channel, gate metal or fixed charge, and the layer was put at the interface by hand. The potentials have no explicit long-range electrostatics. PET-MAD's energies favour large dipoles more than r²SCAN's do, so it probably exaggerates differences between layers. The slab's free faces can set its gap. The melt's height is fixed by an assumed volume for each oxide, which the added thickness mostly repeats.", "note": "This is one small glass. Its step scatters from glass to glass by 0.6 to 1.2 V, depending on the layer, so only the mean of many is a prediction. A state's shares are of its weight inside VASP's PAW spheres, and another division would give other shares.", "zero_of_the_shifts": "The blank only adds HfO₂ to HfO₂, which should shift nothing, yet its vacuum step lies 0.26 ± 0.05 V from that of the stack with no layer, for an unknown cause. So the zero of these shifts is unsure by about that much, and those from the blank were mostly more negative than the measured ones. This layer's mean shift is negative from the blank and positive from the stack with no layer, so the calculation doesn't show which way it moves a threshold.", "threshold_shift_of_all_cells_V": {"mean": -0.094, "standard_error": 0.072, "cells": 128, "mean_from_the_stack_with_no_layer": 0.171}, "r2SCAN": {"vacuum_step_hafnia_less_silica_eV": -1.299, "slab_gap_eV": 4.305, "highest_filled_state_shares": {"Si": 0.0, "O": 0.92, "Hf": 0.08, "Gd": 0.0, "Zr": 0.0}, "lowest_empty_state_shares": {"Si": 0.0, "O": 0.15, "Hf": 0.56, "Gd": 0.12, "Zr": 0.17}, "threshold_shift_V": -0.723, "largest_force_left_eV_per_angstrom": 0.109, "dopants": {"Gd": {"effective_coordination_number": 4.75, "oxygen_bond_angstrom": 2.282, "share_of_its_oxygens_on_Si": 0.1, "share_of_its_oxygens_on_Hf": 0.7}, "Zr": {"effective_coordination_number": 4.93, "oxygen_bond_angstrom": 2.06, "share_of_its_oxygens_on_Si": 0.25, "share_of_its_oxygens_on_Hf": 0.58}}, "Si_O_Si_bridges": 45, "oxygens_on_one_Si": 6, "O_O_bonds": 0}, "structure_from_the_learned_potentials": {"cell_angstrom": [10.5, 10.5, 29.0], "elements": "Si O Si O Si O Si Si O O O Si O Si O O O Si O O O O Si O Si O O O O Si O O O O O O Si Si Si Si Si O O O O O Si O O O O O O O O O Si O O O Si Si O O O Si O Si O O Si Si O O Hf Hf O O Hf O Hf O O O O Hf Hf O Hf O Hf O O Hf O O O O O Hf O Hf O O O O Hf O O O O Hf O O Hf O O Hf Hf O O Hf O Hf Hf O Hf O O O Hf O O O Hf O O O O O O Hf Hf O Gd Zr O O Zr Zr O Zr O O O Zr O O O O Gd O O O O O Zr", "tags": "01010000111111011111110110011001001011101000011110000010000101001101001012122112212112211222111221112121111122121111221112221212122122122212122211111111111111111111111", "positions_angstrom": [[3.743, 9.258, 7.118], [5.071, 4.406, 10.136], [0.996, 9.025, 6.277], [4.116, 2.174, 11.082], [5.669, 6.847, 7.284], [3.729, 0.395, 7.332], [1.188, 6.043, 5.957], [9.689, 3.949, 5.726], [8.613, 9.211, 12.622], [2.36, 5.18, 16.027], [9.362, 3.794, 12.532], [8.73, 1.223, 9.18], [0.983, 7.62, 9.906], [1.557, 4.389, 10.647], [6.398, 7.084, 8.709], [5.194, 6.781, 14.536], [3.761, 3.251, 14.38], [6.333, 5.964, 13.748], [0.204, 4.593, 9.788], [8.93, 10.464, 10.21], [5.655, 5.379, 12.423], [1.369, 3.43, 11.965], [3.985, 4.706, 6.079], [8.524, 1.296, 12.466], [0.366, 3.934, 13.182], [5.349, 4.508, 5.153], [6.988, 3.467, 6.987], [8.853, 2.52, 10.165], [2.811, 0.077, 12.826], [10.188, 5.199, 8.392], [9.614, 4.097, 7.353], [0.279, 0.06, 12.164], [8.946, 6.193, 8.676], [3.477, 3.138, 6.317], [1.905, 5.805, 11.36], [4.702, 2.614, 8.399], [6.248, 4.539, 11.187], [8.506, 7.662, 12.171], [4.122, 3.148, 9.807], [4.295, 1.884, 7.014], [8.438, 2.735, 11.732], [2.595, 9.152, 5.969], [4.532, 5.652, 7.329], [8.241, 4.316, 5.02], [0.747, 9.041, 7.887], [2.626, 3.763, 9.63], [0.99, 7.132, 11.45], [7.829, 7.728, 10.705], [9.955, 6.971, 11.959], [8.18, 1.117, 5.982], [0.695, 7.567, 5.61], [9.844, 1.242, 7.992], [0.072, 10.287, 5.788], [0.232, 5.026, 5.14], [1.939, 9.985, 10.282], [2.716, 5.594, 5.554], [6.854, 4.629, 5.835], [5.634, 1.477, 6.202], [7.288, 1.22, 8.393], [6.888, 3.19, 11.8], [9.772, 1.103, 6.34], [9.211, 10.488, 11.829], [5.046, 8.304, 6.782], [3.22, 8.6, 8.511], [7.461, 5.25, 10.439], [7.67, 6.589, 9.567], [6.85, 6.189, 6.345], [1.734, 8.831, 9.15], [0.929, 5.877, 7.568], [10.278, 2.436, 5.542], [1.72, 9.875, 11.906], [7.044, 1.832, 6.897], [6.843, 8.248, 19.722], [3.011, 3.072, 21.967], [5.307, 1.407, 18.623], [1.762, 6.564, 23.553], [5.866, 4.818, 23.977], [9.311, 4.829, 20.226], [2.754, 9.97, 19.889], [0.616, 4.815, 23.98], [1.763, 3.066, 23.553], [4.103, 1.32, 20.327], [8.261, 3.066, 21.967], [3.859, 10.32, 18.139], [1.584, 1.267, 19.607], [9.674, 8.314, 22.449], [7.013, 3.067, 23.554], [9.758, 7.775, 15.728], [2.658, 3.019, 19.953], [0.618, 8.315, 23.973], [4.425, 8.318, 22.449], [5.54, 10.068, 22.164], [4.14, 4.497, 20.239], [5.129, 4.634, 18.548], [0.973, 2.919, 17.242], [0.618, 1.317, 23.976], [8.26, 6.569, 21.966], [6.824, 1.382, 20.153], [4.294, 8.553, 16.512], [5.339, 8.602, 18.278], [3.059, 4.82, 23.925], [7.943, 6.622, 19.982], [0.288, 6.563, 22.164], [6.77, 5.028, 19.753], [4.289, 8.647, 20.09], [9.201, 3.019, 18.245], [7.912, 10.088, 19.921], [9.336, 8.3, 20.317], [0.291, 3.067, 22.163], [3.009, 10.066, 21.965], [4.995, 6.552, 17.883], [9.675, 4.814, 22.45], [1.368, 4.379, 19.558], [2.773, 1.141, 15.697], [10.462, 1.212, 18.377], [1.401, 8.567, 19.898], [8.31, 1.32, 23.925], [1.762, 10.065, 23.55], [0.041, 8.286, 18.553], [5.667, 1.423, 16.523], [3.709, 2.889, 18.168], [9.676, 1.317, 22.449], [5.867, 1.316, 23.978], [7.011, 6.567, 23.552], [7.915, 3.106, 19.843], [3.06, 8.317, 23.924], [10.409, 4.876, 18.382], [3.059, 1.318, 23.918], [9.166, 9.974, 18.341], [8.307, 4.818, 23.922], [4.425, 4.818, 22.45], [6.434, 3.091, 18.366], [8.31, 8.317, 23.925], [8.259, 10.068, 21.968], [2.83, 3.173, 16.229], [5.539, 3.067, 22.165], [3.01, 6.567, 21.966], [5.868, 8.319, 23.976], [7.856, 2.315, 15.318], [0.286, 10.066, 22.163], [4.751, 4.354, 16.454], [4.427, 1.317, 22.448], [7.013, 10.067, 23.554], [5.539, 6.569, 22.162], [8.029, 6.7, 16.161], [3.829, 1.779, 13.016], [9.752, 4.948, 16.316], [2.238, 7.835, 15.455], [5.921, 2.898, 15.185], [3.928, 6.572, 16.019], [9.37, 1.304, 20.206], [9.676, 2.886, 15.866], [1.684, 8.294, 12.331], [6.967, 8.456, 16.701], [9.728, 0.978, 16.464], [0.73, 6.464, 15.52], [6.943, 4.901, 14.804], [8.924, 6.598, 18.259], [6.533, 10.318, 18.33], [5.581, 1.52, 13.731], [7.65, 0.044, 16.386], [1.183, 9.868, 17.665], [0.89, 6.613, 17.765], [0.554, 2.893, 14.408], [0.577, 5.413, 13.777], [7.624, 6.929, 13.345], [2.705, 9.815, 16.36]]}, "structure_after_r2SCAN": {"cell_angstrom": [10.5, 10.5, 29.0], "elements": "Si O Si O Si O Si Si O O O Si O Si O O O Si O O O O Si O Si O O O O Si O O O O O O Si Si Si Si Si O O O O O Si O O O O O O O O O Si O O O Si Si O O O Si O Si O O Si Si O O Hf Hf O O Hf O Hf O O O O Hf Hf O Hf O Hf O O Hf O O O O O Hf O Hf O O O O Hf O O O O Hf O O Hf O O Hf Hf O O Hf O Hf Hf O Hf O O O Hf O O O Hf O O O O O O Hf Hf O Gd Zr O O Zr Zr O Zr O O O Zr O O O O Gd O O O O O Zr", "tags": "01010000111111011111110110011001001011101000011110000010000101001101001012122112212112211222111221112121111122121111221112221212122122122212122211111111111111111111111", "positions_angstrom": [[3.743, 9.258, 7.118], [5.039, 4.376, 10.166], [0.996, 9.025, 6.277], [4.122, 2.134, 11.098], [5.669, 6.847, 7.284], [3.729, 0.395, 7.332], [1.188, 6.043, 5.957], [9.689, 3.949, 5.726], [8.636, 9.18, 12.61], [2.411, 5.078, 16.071], [9.358, 3.78, 12.537], [8.73, 1.216, 9.183], [1.004, 7.582, 9.898], [1.552, 4.347, 10.637], [6.398, 7.084, 8.709], [5.282, 6.75, 14.59], [3.803, 3.188, 14.402], [6.372, 5.929, 13.739], [0.204, 4.582, 9.781], [8.951, 10.455, 10.208], [5.668, 5.409, 12.403], [1.348, 3.387, 11.943], [3.985, 4.706, 6.079], [8.542, 1.277, 12.461], [0.37, 3.875, 13.179], [5.349, 4.508, 5.153], [6.988, 3.467, 6.987], [8.842, 2.512, 10.169], [2.846, 0.024, 12.816], [10.188, 5.199, 8.392], [9.614, 4.097, 7.353], [0.298, 0.026, 12.18], [8.946, 6.193, 8.676], [3.477, 3.138, 6.317], [1.927, 5.759, 11.352], [4.702, 2.614, 8.399], [6.24, 4.527, 11.185], [8.537, 7.627, 12.172], [4.113, 3.108, 9.821], [4.295, 1.884, 7.014], [8.433, 2.721, 11.738], [2.595, 9.152, 5.969], [4.532, 5.652, 7.329], [8.241, 4.316, 5.02], [0.747, 9.041, 7.887], [2.614, 3.702, 9.624], [1.017, 7.089, 11.443], [7.835, 7.685, 10.72], [9.983, 6.931, 11.955], [8.18, 1.117, 5.982], [0.695, 7.567, 5.61], [9.844, 1.242, 7.992], [0.072, 10.287, 5.788], [0.232, 5.026, 5.14], [1.927, 9.962, 10.281], [2.716, 5.594, 5.554], [6.854, 4.629, 5.835], [5.634, 1.477, 6.202], [7.288, 1.22, 8.393], [6.884, 3.186, 11.818], [9.772, 1.103, 6.34], [9.232, 10.466, 11.829], [5.046, 8.304, 6.782], [3.22, 8.6, 8.511], [7.444, 5.211, 10.398], [7.666, 6.57, 9.564], [6.85, 6.189, 6.345], [1.732, 8.81, 9.151], [0.929, 5.877, 7.568], [10.278, 2.436, 5.542], [1.737, 9.84, 11.907], [7.044, 1.832, 6.897], [6.88, 8.16, 19.744], [3.018, 2.991, 21.968], [5.35, 1.323, 18.627], [1.769, 6.483, 23.555], [5.873, 4.738, 23.979], [9.343, 4.756, 20.245], [2.802, 9.91, 19.906], [0.623, 4.734, 23.981], [1.77, 2.986, 23.555], [4.143, 1.241, 20.338], [8.268, 2.985, 21.969], [3.891, 10.25, 18.156], [1.631, 1.182, 19.603], [9.681, 8.234, 22.451], [7.02, 2.986, 23.555], [9.791, 7.668, 15.739], [2.707, 2.927, 19.964], [0.625, 8.234, 23.975], [4.432, 8.238, 22.45], [5.547, 9.987, 22.165], [4.168, 4.411, 20.253], [5.182, 4.551, 18.583], [1.041, 2.772, 17.212], [0.625, 1.236, 23.978], [8.267, 6.489, 21.968], [6.869, 1.299, 20.147], [4.321, 8.443, 16.581], [5.373, 8.51, 18.316], [3.066, 4.739, 23.927], [7.981, 6.541, 19.996], [0.295, 6.482, 22.165], [6.816, 4.948, 19.767], [4.313, 8.574, 20.108], [9.262, 2.943, 18.271], [7.94, 10.002, 19.931], [9.369, 8.204, 20.326], [0.298, 2.986, 22.165], [3.016, 9.985, 21.967], [5.086, 6.457, 17.91], [9.682, 4.734, 22.452], [1.396, 4.244, 19.526], [2.862, 1.064, 15.7], [10.502, 1.132, 18.394], [1.43, 8.535, 19.896], [8.317, 1.239, 23.926], [1.768, 9.984, 23.552], [0.078, 8.22, 18.568], [5.729, 1.346, 16.55], [3.764, 2.815, 18.188], [9.682, 1.236, 22.451], [5.874, 1.236, 23.98], [7.018, 6.487, 23.554], [7.958, 3.021, 19.851], [3.067, 8.236, 23.925], [10.427, 4.814, 18.412], [3.066, 1.238, 23.92], [9.204, 9.891, 18.376], [8.314, 4.737, 23.923], [4.432, 4.737, 22.452], [6.477, 3.011, 18.396], [8.317, 8.236, 23.927], [8.266, 9.988, 21.97], [2.888, 3.082, 16.262], [5.546, 2.986, 22.166], [3.017, 6.486, 21.968], [5.875, 8.239, 23.978], [7.905, 2.284, 15.339], [0.293, 9.985, 22.165], [4.826, 4.279, 16.48], [4.434, 1.236, 22.449], [7.02, 9.986, 23.556], [5.546, 6.488, 22.164], [8.04, 6.581, 16.178], [3.881, 1.713, 13.046], [9.82, 4.849, 16.354], [2.288, 7.735, 15.493], [5.981, 2.838, 15.198], [3.993, 6.471, 16.052], [9.4, 1.223, 20.22], [9.743, 2.794, 15.877], [1.713, 8.255, 12.317], [7.003, 8.36, 16.75], [9.744, 0.898, 16.503], [0.781, 6.373, 15.554], [6.972, 4.812, 14.741], [8.962, 6.51, 18.278], [6.552, 10.219, 18.366], [5.646, 1.454, 13.745], [7.666, -0.048, 16.393], [1.193, 9.787, 17.64], [0.92, 6.538, 17.797], [0.56, 2.796, 14.368], [0.617, 5.34, 13.796], [7.669, 6.889, 13.351], [2.742, 9.73, 16.372]]}, "run_times": ["melt and quench of 2 cells with the learned potential PET-MAD, 64 runs (167 atoms): 2,199 to 8,080 s each on 4 vCPUs (AMD EPYC, Intel Xeon).", "r²SCAN relaxation in VASP, 128 runs (167 atoms): 835 to 5,429 s each on 16 vCPUs (AMD EPYC, Intel Xeon).", "HSE06 single point in VASP, 4 runs (167 atoms): 1,705 to 3,071 s each on 16 vCPUs (AMD EPYC, Intel Xeon)."]}